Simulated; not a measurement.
{"material": "amorphous SiO₂/largely crystalline HfO₂ with an oxide layer of 75% P and 25% Pr", "family": "dipole layers between amorphous silica and largely crystalline hafnia", "design": {"dopant": "P", "codopant": "Pr", "share": 25}, "added_cations_1e14_per_cm2": {"P": 5.44, "Pr": 1.81}, "method": "Learned potentials made this structure. NEP89 quenched the two films, and PET-MAD relaxed them, and then, with every mass set to 25 u, melted the middle of the stack at 5000 K, held it at 3200 K for 4.5 ps, cooled it to 1400 K in 9 ps and then to 100 K, and relaxed it. r²SCAN in our DFT code at 500 eV (PAW, Γ point, dipole correction) then relaxed it for up to 12 steps, towards 0.12 eV/Å. Atoms tagged 0 stayed where the potentials put them, and those tagged 2 moved as one body. The undoped stacks' and crystalline oxides' values were calculated beforehand in our DFT code, with the same PAW files. A threshold shift is the vacuum step of a blank, which is the same stack with a layer of HfO₂, less this stack's. The learned potential is poor for open 4f shells, so it melted La in place of Pr, and only the DFT relaxation tells the two apart. There Pr is trivalent, with its 4f electrons held in the core, so their levels are left out of the gap. In trials with P alone, no chain of bonds joined the silica to the hafnia in 3 of 16 cells. The shift of such a cell is that of two separate faces with the oxide between them, and not of a bonded gate stack.", "check_against_measurements": "This method missed its check: for six elements, differences between mean shifts were 0.32 V off, where 0.25 was allowed and predicting no change gives 0.44. That supports a large change's direction, and not its size. The other quantities are unchecked. No measured shift was compared for P. No measured shift was compared for Pr.", "limits": "There is no silicon channel, gate metal or fixed charge, and the layer was put at the interface by hand. The potentials have no explicit long-range electrostatics. PET-MAD's energies favour large dipoles more than r²SCAN's do, so it probably exaggerates differences between layers. The slab's free faces can set its gap. The melt's height is fixed by an assumed volume for each oxide, which the added thickness mostly repeats.", "note": "This is one small glass. Its step scatters from glass to glass by 0.6 to 1.2 V, depending on the layer, so only the mean of many is a prediction. A state's shares are as our DFT code divides it among the atoms, and another division would give other shares.", "caution": "Some of these results are doubtful; see the notes after them.", "zero_of_the_shifts": "The blank only adds HfO₂ to HfO₂, which should shift nothing, yet its vacuum step lies 0.26 ± 0.05 V from that of the stack with no layer, for an unknown cause. So the zero of these shifts is unsure by about that much, and those from the blank were mostly more negative than the measured ones.", "threshold_shift_of_all_cells_V": {"mean": -0.481, "standard_error": 0.098, "cells": 127, "mean_from_the_stack_with_no_layer": -0.208}, "r2SCAN": {"vacuum_step_hafnia_less_silica_eV": -1.514, "slab_gap_eV": 4.249, "highest_filled_state_shares": {"O": 0.96, "Si": 0.01, "Hf": 0.0, "P": 0.02, "Pr": 0.01}, "lowest_empty_state_shares": {"O": 0.4, "Si": 0.0, "Hf": 0.6, "P": 0.0, "Pr": 0.0}, "threshold_shift_V": -0.413, "largest_force_left_eV_per_angstrom": 0.12, "dopants": {"P": {"effective_coordination_number": 3.9, "oxygen_bond_angstrom": 1.541, "share_of_its_oxygens_on_Si": 0.17, "share_of_its_oxygens_on_Hf": 0.48}, "Pr": {"effective_coordination_number": 5.78, "oxygen_bond_angstrom": 2.441, "share_of_its_oxygens_on_Si": 0.0, "share_of_its_oxygens_on_Hf": 0.46}}, "Si_O_Si_bridges": 46, "oxygens_on_one_Si": 4, "O_O_bonds": 0}, "structure_from_the_learned_potentials": {"cell_angstrom": [10.5, 10.5, 30.0], "elements": "O O O O Si O O Si Si Si O O Si O O O O Si Si O O O O O Si Si O Si O O O O O Si Si Si O Si Si Si Si O O O O O O Si O O O O O O O O O O Si Si Si O O Si O O Si O O O Si O O O O O Hf O O Hf O O O O Hf O O O O O O O Hf O Hf O Hf O O Hf O O Hf Hf Hf Hf O Hf Hf O O Hf O O Hf O O O O O O Hf Hf O Hf O O O O O Hf Hf Hf O O Hf O Hf O O Hf O O O P P O O Pr O O O O Pr O O O P O O P O O O O O P O O P", "tags": "10110100000110001001000101100101011111111000110110010101111011101001000121111222212212211111221112221112111221121212212121112112121222221221122211111111111111111111111111", "positions_angstrom": [[2.091, 5.932, 10.528], [8.428, 9.501, 7.517], [1.223, 2.707, 9.653], [0.913, 4.84, 12.563], [6.46, 1.243, 6.04], [7.969, 7.488, 12.014], [7.334, 5.438, 5.757], [0.918, 10.482, 6.555], [5.293, 10.36, 8.285], [8.407, 6.592, 6.216], [3.147, 2.494, 6.123], [8.875, 5.218, 12.895], [6.844, 8.39, 11.278], [2.041, 4.934, 6.094], [6.105, 4.55, 8.007], [6.341, 0.931, 7.633], [5.095, 10.237, 9.875], [0.314, 2.493, 8.367], [7.405, 8.448, 8.212], [2.626, 9.146, 9.924], [0.814, 1.424, 7.277], [8.409, 8.034, 5.385], [5.873, 8.886, 7.824], [4.926, 5.163, 10.3], [0.693, 5.272, 6.961], [5.447, 0.167, 12.734], [5.641, 1.676, 12.117], [3.574, 0.929, 6.169], [9.287, 2.164, 8.76], [5.134, 2.632, 9.664], [3.861, 0.274, 7.644], [4.034, 10.044, 12.193], [2.281, 0.068, 5.656], [1.072, 9.24, 9.41], [2.371, 5.02, 11.833], [9.956, 4.664, 11.818], [6.262, 5.614, 12.745], [0.748, 6.354, 9.744], [8.589, 2.518, 10.222], [7.699, 6.311, 13.074], [3.645, 10.188, 10.63], [7.872, 6.982, 7.708], [10.147, 10.115, 5.606], [5.003, 0.852, 5.37], [9.649, 3.134, 11.319], [0.33, 7.899, 9.871], [0.218, 3.897, 7.626], [6.291, 2.236, 10.736], [3.044, 1.137, 10.368], [9.927, 5.966, 6.19], [1.153, 6.205, 8.189], [5.434, 7.539, 11.243], [7.592, 0.254, 5.38], [0.957, 9.56, 12.848], [3.555, 4.084, 8.134], [7.564, 1.232, 10.397], [3.664, 5.754, 12.5], [7.31, 3.546, 10.573], [2.039, 2.214, 10.942], [6.264, 4.364, 6.375], [5.068, 6.009, 11.684], [0.331, 10.368, 10.398], [10.025, 5.512, 10.412], [4.898, 4.13, 9.048], [1.144, 1.469, 12.083], [6.743, 2.852, 5.926], [3.355, 4.049, 6.508], [2.82, 3.485, 11.538], [0.94, 9.397, 7.758], [4.732, 4.597, 5.82], [8.635, 9.6, 5.908], [7.468, 8.61, 9.814], [4.62, 9.378, 22.814], [8.448, 7.572, 20.855], [1.666, 9.578, 16.041], [6.017, 4.116, 20.743], [9.966, 4.21, 19.389], [7.389, 0.632, 24.574], [2.091, 9.377, 22.608], [0.849, 2.379, 24.196], [7.389, 7.634, 24.586], [5.994, 5.352, 18.479], [7.389, 4.127, 24.58], [4.946, 4.133, 24.622], [4.595, 0.546, 18.837], [4.946, 7.627, 24.625], [4.625, 2.381, 22.809], [8.577, 5.73, 18.828], [8.296, 9.39, 18.927], [8.602, 4.155, 20.967], [0.243, 2.305, 19.297], [2.567, 9.835, 18.471], [6.094, 2.379, 24.203], [9.868, 9.378, 22.817], [4.582, 4.159, 19.281], [3.6, 5.987, 19.118], [7.023, 2.296, 20.519], [4.947, 0.631, 24.625], [7.34, 5.887, 22.625], [6.093, 9.378, 24.206], [8.272, 2.453, 19.007], [3.311, 0.619, 20.732], [9.728, 0.526, 19.477], [0.844, 5.879, 24.199], [1.778, 2.348, 20.589], [1.961, 9.514, 20.512], [0.744, 0.636, 20.958], [3.506, 7.629, 23.094], [6.089, 5.88, 24.206], [0.813, 4.126, 20.912], [8.441, 0.669, 20.999], [8.753, 7.631, 23.107], [10.119, 0.797, 17.346], [7.339, 9.38, 22.621], [7.276, 5.782, 20.408], [4.623, 5.881, 22.806], [10.201, 4.133, 24.627], [5.977, 0.532, 20.407], [2.142, 7.632, 24.572], [5.307, 9.194, 18.926], [9.869, 5.882, 22.813], [2.075, 5.821, 20.477], [6.966, 9.167, 20.384], [2.92, 2.345, 18.774], [3.509, 4.13, 23.091], [5.574, 2.41, 18.824], [5.334, 0.418, 16.86], [2.096, 2.382, 22.608], [5.979, 7.331, 20.201], [2.142, 4.126, 24.565], [5.0, 7.272, 18.273], [3.511, 0.629, 23.091], [8.757, 4.131, 23.106], [10.202, 0.63, 24.625], [9.872, 2.383, 22.813], [0.848, 9.377, 24.198], [2.794, 7.703, 20.948], [8.759, 0.63, 23.103], [2.142, 0.627, 24.562], [0.141, 9.157, 19.745], [9.632, 7.651, 18.765], [2.093, 5.886, 22.612], [10.2, 7.627, 24.63], [7.344, 2.385, 22.619], [6.24, 0.617, 15.613], [2.126, 8.815, 17.254], [10.244, 1.734, 15.107], [9.42, 0.364, 12.555], [9.868, 9.937, 14.869], [3.422, 7.98, 17.122], [6.54, 2.11, 15.478], [1.486, 4.372, 18.307], [7.818, 5.399, 16.083], [7.239, 3.499, 17.108], [0.97, 7.914, 17.731], [7.728, 7.198, 14.495], [9.738, 3.35, 17.039], [0.3, 0.12, 12.002], [6.37, 7.393, 16.691], [1.555, 2.446, 16.644], [2.376, 3.337, 17.637], [0.315, 6.264, 19.708], [3.672, 3.911, 17.13], [6.623, 9.686, 12.223], [8.886, 7.646, 16.691], [5.354, 0.215, 14.355], [7.684, 6.9, 16.064], [3.303, 4.048, 20.903], [7.524, 10.303, 15.577], [10.449, 2.092, 16.556]]}, "structure_after_r2SCAN": {"cell_angstrom": [10.5, 10.5, 30.0], "elements": "O O O O Si O O Si Si Si O O Si O O O O Si Si O O O O O Si Si O Si O O O O O Si Si Si O Si Si Si Si O O O O O O Si O O O O O O O O O O Si Si Si O O Si O O Si O O O Si O O O O O Hf O O Hf O O O O Hf O O O O O O O Hf O Hf O Hf O O Hf O O Hf Hf Hf Hf O Hf Hf O O Hf O O Hf O O O O O O Hf Hf O Hf O O O O O Hf Hf Hf O O Hf O Hf O O Hf O O O P P O O Pr O O O O Pr O O O P O O P O O O O O P O O P", "tags": "10110100000110001001000101100101011111111000110110010101111011101001000121111222212212211111221112221112111221121212212121112112121222221221122211111111111111111111111111", "positions_angstrom": [[2.109, 5.885, 10.517], [8.428, 9.501, 7.517], [1.255, 2.685, 9.636], [0.923, 4.774, 12.523], [6.46, 1.243, 6.04], [7.995, 7.333, 11.873], [7.334, 5.438, 5.757], [0.918, 10.482, 6.555], [5.293, 10.36, 8.285], [8.407, 6.592, 6.216], [3.147, 2.494, 6.123], [8.879, 5.068, 12.804], [6.873, 8.304, 11.232], [2.041, 4.934, 6.094], [6.105, 4.55, 8.007], [6.341, 0.931, 7.633], [5.105, 10.225, 9.867], [0.314, 2.493, 8.367], [7.405, 8.448, 8.212], [2.651, 9.088, 9.874], [0.814, 1.424, 7.277], [8.409, 8.034, 5.385], [5.873, 8.886, 7.824], [4.906, 5.141, 10.3], [0.693, 5.272, 6.961], [5.485, 0.052, 12.655], [5.645, 1.586, 12.09], [3.574, 0.929, 6.169], [9.287, 2.164, 8.76], [5.13, 2.626, 9.658], [3.861, 0.274, 7.644], [4.059, 9.936, 12.154], [2.281, 0.068, 5.656], [1.09, 9.196, 9.384], [2.388, 4.966, 11.817], [9.99, 4.558, 11.753], [6.254, 5.535, 12.714], [0.764, 6.322, 9.744], [8.574, 2.462, 10.211], [7.73, 6.172, 12.946], [3.651, 10.124, 10.607], [7.872, 6.982, 7.708], [10.147, 10.115, 5.606], [5.003, 0.852, 5.37], [9.673, 3.029, 11.286], [0.347, 7.867, 9.892], [0.218, 3.897, 7.626], [6.282, 2.188, 10.719], [3.056, 1.079, 10.376], [9.927, 5.966, 6.19], [1.153, 6.205, 8.189], [5.444, 7.488, 11.223], [7.592, 0.254, 5.38], [1.048, 9.452, 12.672], [3.555, 4.084, 8.134], [7.544, 1.183, 10.347], [3.66, 5.72, 12.501], [7.313, 3.497, 10.597], [2.05, 2.162, 10.927], [6.264, 4.364, 6.375], [5.057, 5.973, 11.683], [0.366, 10.365, 10.31], [10.055, 5.425, 10.362], [4.898, 4.13, 9.048], [1.134, 1.409, 12.049], [6.743, 2.852, 5.926], [3.355, 4.049, 6.508], [2.836, 3.43, 11.532], [0.94, 9.397, 7.758], [4.732, 4.597, 5.82], [8.635, 9.6, 5.908], [7.496, 8.603, 9.794], [4.866, 8.835, 22.46], [8.717, 7.034, 20.488], [1.811, 9.022, 15.75], [6.263, 3.626, 20.419], [10.222, 3.671, 19.063], [7.635, 0.089, 24.219], [2.337, 8.834, 22.253], [1.095, 1.836, 23.842], [7.634, 7.092, 24.231], [6.237, 4.859, 18.148], [7.634, 3.584, 24.225], [5.191, 3.59, 24.268], [4.828, 0.069, 18.583], [5.191, 7.084, 24.27], [4.87, 1.838, 22.454], [8.811, 5.155, 18.456], [8.514, 8.896, 18.6], [8.84, 3.614, 20.624], [0.511, 1.774, 18.935], [2.77, 9.333, 18.14], [6.34, 1.836, 23.848], [10.113, 8.835, 22.462], [4.843, 3.655, 18.954], [3.849, 5.469, 18.798], [7.283, 1.802, 20.17], [5.193, 0.088, 24.27], [7.586, 5.344, 22.27], [6.338, 8.835, 23.851], [8.538, 1.957, 18.665], [3.54, 0.089, 20.421], [9.96, 0.015, 19.124], [1.09, 5.336, 23.844], [2.024, 1.814, 20.24], [2.185, 8.981, 20.163], [0.976, 0.111, 20.604], [3.752, 7.086, 22.739], [6.334, 5.337, 23.851], [1.055, 3.576, 20.594], [8.685, 0.151, 20.646], [8.999, 7.088, 22.753], [10.324, 0.348, 16.969], [7.584, 8.837, 22.266], [7.529, 5.264, 20.065], [4.869, 5.338, 22.451], [10.447, 3.59, 24.272], [6.226, 0.04, 20.109], [2.388, 7.089, 24.217], [5.468, 8.686, 18.712], [10.115, 5.34, 22.458], [2.31, 5.273, 20.126], [7.197, 8.673, 20.053], [3.187, 1.781, 18.423], [3.755, 3.587, 22.736], [5.848, 1.93, 18.523], [5.602, -0.06, 16.69], [2.341, 1.838, 22.253], [6.237, 6.81, 19.896], [2.388, 3.583, 24.21], [5.205, 6.799, 18.0], [3.757, 0.086, 22.736], [9.003, 3.588, 22.751], [10.448, 0.088, 24.271], [10.117, 1.84, 22.458], [1.093, 8.834, 23.843], [3.013, 7.165, 20.588], [9.005, 0.087, 22.748], [2.388, 0.084, 24.207], [0.358, 8.644, 19.418], [9.887, 7.125, 18.478], [2.339, 5.342, 22.258], [10.446, 7.084, 24.275], [7.59, 1.842, 22.264], [6.464, 0.226, 15.445], [2.344, 8.288, 16.948], [10.459, 1.365, 14.779], [9.444, 0.17, 12.461], [10.03, 9.548, 14.669], [3.665, 7.497, 16.788], [6.835, 1.702, 15.37], [1.796, 3.836, 18.04], [7.981, 5.081, 15.671], [7.555, 3.198, 16.852], [1.258, 7.34, 17.486], [7.874, 7.079, 14.333], [10.012, 2.934, 16.748], [0.332, 0.043, 11.916], [6.645, 7.04, 16.554], [1.799, 1.961, 16.324], [2.658, 2.811, 17.317], [0.534, 5.703, 19.398], [3.938, 3.385, 16.793], [6.684, 9.605, 12.151], [9.163, 7.222, 16.443], [5.446, -0.015, 14.265], [7.906, 6.574, 15.828], [3.549, 3.504, 20.555], [7.696, 9.86, 15.308], [10.689, 1.668, 16.226]]}, "notes_on_the_results": {"known_limit": "Where our DFT code holds a lanthanide's 4f shell in the core, it uses pslibrary's PAW files with an added f projector. That projector was set by agreement with VASP, so a repeat in VASP isn't wholly independent. "}, "run_times": ["melt and quench of 2 cells with the learned potential PET-MAD, 64 runs (170 atoms): 2,153 to 7,219 s each on 4 vCPUs (AMD EPYC, Intel Xeon).", "r²SCAN relaxation in our DFT code, 128 runs (170 atoms): 154 to 1,458 s each on 16 vCPUs (AMD EPYC, Intel Xeon).", "HSE06 single point in our DFT code, 4 runs (170 atoms): 589 to 889 s each on 16 vCPUs (AMD EPYC, Intel Xeon)."]}